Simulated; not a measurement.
{"formula": "HoIn3", "space_group": "Pm-3m", "property": "phonon spectrum", "method": {"name": "harmonic phonons by finite displacements in r²SCAN", "program": "Our DFT code for the forces and phonopy 4.13 for the interpolation, with our own scripts for the force constants and sums", "known_error": "In our tests on crystals that r²SCAN makes metals without moments, the entropy at 298 K was typically 2% from the measured one and at worst 13% too low (13 crystals), the highest optical frequency at Γ, without any longitudinal shift, typically 4% and at worst 14% (14), and the zone's boundary wasn't tested."}, "notes": ["The force constants are from frozen waves at 5 distinct wavevectors, on a superlattice that is at least 12 Å across.", "The electrons are smeared by 0.15 eV, which weakens any anomaly that comes from the Fermi surface.", "The sums over the modes are given whether or not the crystal survives to each temperature, and leave out anharmonicity, thermal expansion and the electrons' part.", "The sums also lack the part of the 4f electrons that are held in the core.", "The k-points can move a metal's low modes far: in our tests a denser mesh raised one by half in one metal, and made a large imaginary one real in another.", "An instability that the Fermi surface causes between the calculated wavevectors could be missed, as could a weak one to a uniform strain.", "The Debye temperature is that of a Debye spectrum with the same mean frequency, and can lie far from the usual one, which rests on the sound waves.", "The dispersion's lines are in the reciprocal axes of the conventional cell, and run from Γ up to the wave that doubles the primitive cell. A point with * is interpolated, which is least sure for the lowest branches, and can make a real mode imaginary.", "Our tests of these vibrations against measurement had no crystal with a partly filled 4f shell in the core.", "The remaining notes are on the crystal's structure and ground state.", "Ho is calculated as trivalent, with its 4f electrons held in the core, so their moment and levels are left out. Its PAW file is pslibrary's, regenerated with an added f projector that was set by agreement with VASP."], "caution": "The crystal's structure or ground state is in some doubt; see the notes after the results.", "structure": {"cell": {"a": 4.589}, "sites": [["Ho", "1a", 0, 0, 0], ["In", "3c", 0, 0.5, 0.5]], "relaxed_in": "r²SCAN", "starting_structure": "a measured one from the Crystallography Open Database"}, "values": {"has_imaginary_modes": false, "highest_frequency_cm-1": 149, "optical_frequencies_at_gamma_cm-1": [88, 88, 88, 93, 93, 93, 144, 144, 144], "frequencies_at_zone_boundary_cm-1": {"R": [45, 45, 70, 70, 70, 80, 80, 80, 125, 149, 149, 149], "M": [60, 73, 73, 77, 91, 98, 98, 100, 108, 125, 130, 130], "X": [62, 62, 69, 69, 96, 98, 104, 111, 115, 115, 126, 126]}, "dispersion_cm-1": {"(ζ, 0, 0)": {"ζ = 0": [0, 0, 0, 88, 88, 88, 93, 93, 93, 144, 144, 144], "ζ = 1/8*": [19, 19, 30, 88, 88, 90, 94, 94, 95, 141, 142, 142], "ζ = 1/4*": [37, 37, 59, 84, 84, 92, 99, 101, 101, 133, 137, 137], "ζ = 3/8*": [52, 52, 77, 77, 83, 95, 103, 109, 109, 122, 131, 131], "ζ = 1/2": [62, 62, 69, 69, 96, 98, 104, 111, 115, 115, 126, 126]}, "(ζ, ζ, 0)": {"ζ = 0": [0, 0, 0, 88, 88, 88, 93, 93, 93, 144, 144, 144], "ζ = 1/8*": [24, 27, 44, 87, 89, 90, 94, 94, 99, 138, 140, 141], "ζ = 1/4*": [44, 52, 80, 83, 86, 93, 93, 96, 114, 128, 131, 134], "ζ = 3/8*": [58, 73, 76, 76, 86, 95, 98, 104, 116, 121, 128, 130], "ζ = 1/2": [60, 73, 73, 77, 91, 98, 98, 100, 108, 125, 130, 130]}, "(ζ, ζ, ζ)": {"ζ = 0": [0, 0, 0, 88, 88, 88, 93, 93, 93, 144, 144, 144], "ζ = 1/8*": [30, 30, 54, 86, 86, 93, 95, 98, 98, 135, 139, 139], "ζ = 1/4": [51, 51, 77, 77, 91, 97, 100, 100, 100, 125, 136, 136], "ζ = 3/8*": [55, 55, 70, 70, 79, 84, 86, 86, 121, 139, 144, 144], "ζ = 1/2": [45, 45, 70, 70, 70, 80, 80, 80, 125, 149, 149, 149]}}, "density_of_states": {"bin_width_cm-1": 10, "percent_of_modes": [0, 0, 1, 1, 3, 7, 7, 13, 15, 14, 9, 7, 9, 13, 3]}, "mean_frequency_cm-1": 95, "mean_frequency_by_element_cm-1": {"Ho": 95, "In": 95}, "debye_temperature_of_the_mean_frequency_K": 182, "widest_gap_cm-1": 0, "zero_point_energy_meV_per_atom": 17.7, "vibrational_free_energy_meV_per_atom": {"50 K": 16, "100 K": 9, "200 K": -21, "298 K": -63, "600 K": -237, "1000 K": -527}, "vibrational_entropy_J_per_K_mol_atoms": {"50 K": 7.8, "100 K": 20.3, "200 K": 36.2, "298 K": 45.8, "600 K": 63.1, "1000 K": 75.8}, "isochoric_heat_capacity_J_per_K_mol_atoms": {"50 K": 14.0, "100 K": 21.2, "200 K": 23.9, "298 K": 24.5, "600 K": 24.8, "1000 K": 24.9}, "isochoric_specific_heat_at_298_K_J_per_g_K": 0.192, "mean_on_site_force_constant_N_per_m": {"Ho": 97, "In": 66}, "rms_displacement_along_one_axis_at_298_K_Å": {"Ho": 0.087, "In": 0.1}, "rms_displacement_along_one_axis_at_0_K_Å": {"Ho": 0.035, "In": 0.041}}, "ground_state": {"method": "r²SCAN", "program": "our DFT code", "energy_above_hull_meV_per_atom": 0, "magnetic_order_without_4f_moments": "none"}, "notes_on_the_results": {"notes": ["The zone's boundary is listed only where a wave doubles the cell. The softest mode there has 100% of its kinetic energy on In. In moves furthest.", "The spectrum has no gap wider than 6 cm⁻¹.", "The remaining notes are on the crystal's structure and ground state.", "Learned potentials relaxed some other structures of this formula and put them higher, and DFT didn't calculate them, so one may still be lower."]}, "run_times": {"this_property": ["Our DFT code, r²SCAN single point (4 atoms, 2,000 k-points): 26 s on 4 vCPUs (Intel Xeon).", "Our DFT code, r²SCAN single point, 8 runs: from 46 s (8 atoms, 10×10×10 k-mesh) to 4.9 min (16 atoms, 500 k-points) on 16 vCPUs (Intel Xeon), summing to 17 min.", "phonopy, phonon spectrum and thermal properties from given force constants (4 atoms): 3 s on 4 vCPUs (AMD EPYC).", "phonopy, phonon density of states from given force constants (4 atoms): 3 s on 4 vCPUs (AMD EPYC).", "phonopy, phonon dispersion from given force constants (4 atoms): 3 s on 4 vCPUs (AMD EPYC).", "Together these used 4.6 vCPU-hours."]}}